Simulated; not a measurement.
{"formula": "NdTeO3Br", "space_group": "P4/nmm", "property": "orbital make-up of the electronic states", "method": {"name": "r²SCAN+rVV10, with Löwdin's projections of the states", "program": "our DFT code", "known_error": "In our tests on 61 crystals, our DFT code and VASP agreed within 0.05 eV on a centre and 1 point on a share nine times in ten, but another choice of orbitals often changes a share by 10 to 60% of itself, and typically moves a centre by 0.1 eV, or by 0.3 for an early metal's d and 0.7 for a metal's p."}, "notes": ["Our DFT code projects the states on free atoms' orbitals, made orthogonal by Löwdin's method, and our own script averages over energy, so counts and shares are approximate.", "A shell's centre is the mean energy of the middle 80% of its filled states, over all its element's atoms, and its marks are the means around their 10% and 90% points. Its count includes its share of the bonds, so a formally empty shell has one too.", "What a shell has below the lowest energy that is counted, as in the 2s bands of N, O and F, is left out, so its count can be short.", "Energies are from the valence-band top, and states are counted down to −12 eV, or −17 for Te 5s. A shell may have gaps between its marks, so its centre is a mean and needn't be a level. Weight in a distant band can pull a mark far out, and the centre too.", "The shares of the highest filled and the lowest empty state are means over any states that are degenerate with them. Those within 0.3 eV can differ, since a flatter band nearby can outweigh that state.", "The rest of the states lies in shells that aren't named, such as most elements' outer s, or in no orbital, as between the atoms. Most metals' empty p shells aren't projected on, so their neighbours' counts and shares take in part of that weight.", "The d shell of Nd is wide enough to take in part of the neighbours' states, so its weight in the filled states can be too high.", "These states are calculated without spin–orbit coupling, which would split Br 4p and Te 5p.", "The remaining notes are on the crystal's structure and ground state.", "Nd is calculated as trivalent, with its 4f electrons held in the core, so their moment and levels are left out. Its PAW file is pslibrary's, regenerated with an added f projector that was set by agreement with VASP.", "The ground state's values with spin–orbit coupling are our DFT code's without it, plus the changes that VASP finds in r²SCAN, since our DFT code can't add it with our PAW files that hold 4f electrons in the core."], "caution": "The crystal's structure or ground state is in some doubt; see the notes after the results.", "values": {"filled_shells": {"Nd 5d": {"electrons_per_atom": 1.2, "centre_eV": -3.72, "lower_mark_eV": -5.2, "upper_mark_eV": -1.8}, "Te 5s": {"electrons_per_atom": 1.5, "centre_eV": -9.09, "lower_mark_eV": -12.1, "upper_mark_eV": -1.2}, "Te 5p": {"electrons_per_atom": 1.9, "centre_eV": -4.68, "lower_mark_eV": -7.3, "upper_mark_eV": -1.1}, "Br 4p": {"electrons_per_atom": 5.4, "centre_eV": -2.22, "lower_mark_eV": -4.5, "upper_mark_eV": -0.3}, "O 2p": {"electrons_per_atom": 4.9, "centre_eV": -3.19, "lower_mark_eV": -6.2, "upper_mark_eV": -1.0}}, "shares_within_0.3_eV_of_the_valence_band_top_percent": {"Br 4p": 50, "O 2p": 36, "Te 5s": 5, "Te 5p": 5, "Nd 5d": 1, "the rest": 2}, "shares_within_0.3_eV_of_the_conduction_band_bottom_percent": {"Te 5p": 69, "Br 4p": 13, "O 2p": 5, "Te 5s": 1, "Nd 5d": 1, "the rest": 11}, "shares_of_the_highest_filled_state_percent": {"Br 4p": 44, "O 2p": 43, "Te 5s": 5, "Te 5p": 4, "Nd 5d": 2, "the rest": 2}, "shares_of_the_lowest_empty_state_percent": {"Te 5p": 75, "O 2p": 5, "Br 4p": 4, "Te 5s": 2, "Nd 5d": 1, "the rest": 12}}, "structure": {"origin_choice": 2, "cell": {"a": 3.881, "c": 26.481}, "sites": [["Nd", "2c", 0.25, 0.25, 0.0471], ["Nd", "2c", 0.25, 0.25, 0.709], ["Te", "2c", 0.25, 0.25, 0.2056], ["Te", "2c", 0.25, 0.25, 0.3867], ["Br", "2c", 0.25, 0.25, 0.5488], ["Br", "2c", 0.25, 0.25, 0.8916], ["O", "2a", 0.75, 0.25, 0], ["O", "2c", 0.25, 0.25, 0.2803], ["O", "4f", 0.75, 0.25, 0.2239], ["O", "4f", 0.75, 0.25, 0.3518]], "relaxed_in": "r²SCAN+rVV10", "starting_structure": "a calculated one from the Materials Project"}, "ground_state": {"method": "r²SCAN+rVV10", "program": "our DFT code", "energy_above_hull_meV_per_atom": 102, "magnetic_order_without_4f_moments": "none"}, "notes_on_the_results": {"notes": ["The remaining notes are on the crystal's structure and ground state.", "Another structure of this formula, one built by analogy with a form of HoTeClO₃, in space group Pnma, lies 85 meV per atom below the crystal.", "At its size, the gap in r²SCAN+rVV10 is typically 20 to 40% too narrow, by our tests, and can be under half the real one."]}, "run_times": {"this_property": ["Our DFT code, r²SCAN+rVV10 single point with density of states (24 atoms, 192 k-points, 588-point k-mesh for the density of states): 50 s on 16 vCPUs (AMD EPYC)."]}}